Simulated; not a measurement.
{"formula": "ScHf2TiN4", "space_group": "P2/m", "property": "Bader charges", "method": {"name": "r²SCAN, with Bader's analysis of the density", "program": "our DFT code", "known_error": "In our tests on over 100 crystals, our DFT code's and VASP's mean charges of an element differed by 0.01 e in the median, and by about 0.3 e at most, in perchlorates, where our DFT code's match a calculation with all the electrons."}, "notes": ["A Bader charge is not an oxidation state: in a salt it's usually smaller, and in an alloy it also counts how the atoms share the space.", "Our own script averages the atoms' charges, and gives any maximum of the density on a bond between two like atoms of a non-metal or metalloid to those atoms.", "Electrons between the atoms, as in an electride, count as an atom's unless the density has a maximum there.", "The values leave out spin–orbit coupling."], "caution": "The crystal's structure or ground state is in some doubt; see the notes after the results.", "values": {"mean_charges_e": {"Sc": 1.77, "Hf": 2.14, "Ti": 1.74, "N": -1.95}, "mean_basin_volumes_Å3": {"Sc": 8.6, "Hf": 10.7, "Ti": 8.7, "N": 12.4}}, "structure": {"cell": {"a": 5.435, "b": 3.156, "c": 5.468, "beta": 109.52}, "sites": [["Sc", "1a", 0, 0, 0], ["Hf", "1e", 0.5, 0.5, 0], ["Hf", "1g", 0.5, 0, 0.5], ["Ti", "1f", 0, 0.5, 0.5], ["N", "2m", 0.248, 0, 0.7469], ["N", "2n", 0.2511, 0.5, 0.2529]], "relaxed_in": "r²SCAN", "starting_structure": "a calculated one from the Alexandria database"}, "ground_state": {"method": "r²SCAN", "program": "our DFT code", "energy_above_hull_meV_per_atom": 33, "magnetic_order": "antiferromagnetic", "kind_of_order_is_decided_in_this_method": false}, "notes_on_the_results": {"notes": ["The remaining notes are on the crystal's structure and ground state.", "The magnetic order is undecided, since the lowest states are too close to rank with confidence. Only some starts reach its moments, and DFT often gives such a metal moments that the real one lacks, so this one's may not be real."]}, "run_times": {"this_property": ["Our DFT code, r²SCAN single point with Bader charges (16 atoms, 480 k-points, spin-polarised): 54 s on 16 vCPUs (AMD EPYC)."]}}